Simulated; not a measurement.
{"formula": "Eu6ReO12", "space_group": "R-3", "property": "magnetic ground state among collinear orders", "method": {"name": "r²SCAN", "program": "dft", "known_error": "On compounds whose moments are Eu's in our tests, it told rightly whether a magnet has a net moment or is an antiferromagnet in 40 of 65, gave a net moment to 25 of the 51 antiferromagnets, and gave moments to all 6 that have no magnetic order. Its competing phases and elements may have used any of our builds. Put on one zero, their energies agreed within 0.13 meV per atom in nine of ten, but about one magnetic run in fifty ended in another state."}, "notes": ["The moments are spins alone, and a site's is that within a sphere whose radius is about 0.4 of its atom's shortest bond.", "A label such as O1 counts that element's sites, in the structure's order.", "The values with spin–orbit coupling rest on a further run, with no atom moved and the spins started along c. All the others leave it out.", "The polarisation is averaged over about 0.1 eV.", "r²SCAN can make the volume of a compound of divalent Eu 5% too small. It also binds trivalent Eu too weakly, by about 0.6 eV for each Eu atom beyond its usual error, in our test against measurement.", "r²SCAN can choose the wrong magnetic order in a metal."], "caution": "Some of these results are doubtful; see the notes after them.", "values": {"magnetic_order": "ferromagnetic", "kind_of_order_is_decided_in_this_method": true, "net_moment_μB_per_formula_unit": 37.0, "magnetisation_T": 1.56, "site_moments_μB": {"Eu": 6.05, "Re": 0.06, "O1": -0.13}, "spin_polarisation_at_fermi_level_percent": 100, "whole_band_gap_of_the_insulating_spin_eV": 2.56, "with_spin_orbit": {"sizes_of_spin_moments_μB": {"Eu": 6.02}, "net_spin_moment_μB_per_formula_unit": 36.86}, "without_it_on_the_same_k_points": {"sizes_of_spin_moments_μB": {"Eu": 6.05}, "net_spin_moment_μB_per_formula_unit": 37.0}, "list_of_orders": [{"order": "parallel spins", "energy_meV_per_magnetic_atom": 0}, {"order": "spins opposed in 2/3 of the Eu–Eu pairs at 3.66 Å and none at 3.68 Å", "energy_meV_per_magnetic_atom": 11.5}, {"order": "spins opposed in 2/9 of the Eu–Eu pairs at 3.66 Å and 1/3 at 3.68 Å", "energy_meV_per_magnetic_atom": 12.6}, {"order": "spins opposed in 4/9 of the Eu–Eu pairs at 3.66 Å and none at 3.68 Å", "energy_meV_per_magnetic_atom": 16.5}, {"order": "spins opposed in all of the Eu–Eu pairs at 3.66 Å and all at 3.68 Å", "energy_meV_per_magnetic_atom": 19.1}]}, "structure": {"cell": {"a": 9.966, "c": 9.631}, "sites": [["Eu", "18f", 0.0434, 0.2538, 0.6461], ["Re", "3a", 0, 0, 0], ["O", "18f", 0.0329, 0.226, 0.4016], ["O", "18f", 0.0403, 0.1746, 0.8915]], "relaxed_in": "r²SCAN", "starting_structure": "a guess, made by putting other elements into another crystal's structure, and relaxing or resizing it with learned potentials"}, "ground_state": {"method": "r²SCAN", "program": "dft", "energy_above_hull_meV_per_atom": 0}, "notes_on_the_results": {"notes": ["By their coarse meshes of k-points, the list's energies can be several meV off.", "Its Eu has a moment of about 6 μB, which marks it as trivalent, or nearly so. The real trivalent ion has no moment in its ground state, since its orbital moment, which is left out here, cancels its spin. r²SCAN also puts its one empty majority-spin 4f level at or just above the Fermi level, which closes any real gap or makes it far too narrow.", "This is the lowest state found from ten collinear starts. The list's distances and energies, per Eu, are from rougher runs with fewer k-points, on the structure relaxed from parallel spins. With the two compared states relaxed and with the full k-points, the best other state lies 11.5 meV per Eu higher. The list leaves out further states, from +18.5 up.", "It is a half-metal, with its gap in the minority spin. r²SCAN puts europium's filled 4f states too high, which often closes a gap, and then makes its magnetic order and spin polarisation unreliable. In that functional the crystal's electrons nearly fill whole bands, so the real one may well be a semiconductor."]}}